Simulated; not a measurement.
{"title": "Ti dissolved in RuAl", "series": ["Guests in RuAl, on the Al site", "Guests in RuAl, on the Ru site", "Ti in intermetallic compounds, on a host atom's site"], "method": "Plane-wave PAW DFT in our DFT code, in a neutral periodic cell of the ideal crystal, of fixed size, at 0 K, with no zero-point energy or spin–orbit coupling. The learned potential PET-MAD-S 1.6 proposed starting structures, and gives none of the values. r²SCAN relaxed them with quicker settings: a 2×2×2 k-mesh, a smearing of 0.2 eV, coarser grids, larger cores for a host's late metals, and plane waves that fade out around 390 eV. r²SCAN's energies are single points at those structures, on a 5×5×5 mesh (interpolated from a coarser one) with that cutoff at 450 eV and a search for lower electronic and magnetic states, and are extrapolated from a smearing of 0.1 eV to none. PBEsol, RPBE and optB86b-vdW gave single points on the coarse mesh, with spin only where r²SCAN has moments and with those structures stretched to each one's own lattice, and take r²SCAN's correction for the mesh.", "definitions": "A solution energy is that of putting one guest atom in the crystal, and is positive where that costs energy. The guest comes from hexagonal close-packed Ti. A removed host atom goes to a reservoir at either of two limits. Each is where the host meets that pure element (hexagonal close-packed Ru; face-centred cubic Al) or, if that comes first, where the other element's vacancies cost nothing. Each method has its own limits, which are named as in r²SCAN. These are outer bounds, which ignore antisites, the host's other compounds and any that the guest would form. A relaxation volume is by how much the defect would swell a free crystal, from the cell's pressure. The strain energy is roughly what that swelling would take off the solution energy, and hasn't been taken off. A route's highest saddle includes the making of any vacancy, and so is its activation energy in equilibrium, along its easiest direction. Routes and sites that aren't listed aren't compared, and may be lower.", "known_errors": "These solution energies haven't been checked against measurements. In compounds, activation energies were on average 51% off the measured ones, and 9 of 10 were too high. That misses our mark for the values. In tests, a final mesh 1.6 times as dense moved 9 solution energies by 0.03 eV on average (0.9% of their size, and 0.06 eV at most). Cells of twice the size moved 15 solution energies by 0.05 eV on average (1.4% of their size, and 0.19 eV at most). VASP in our DFT code's place moved 9 solution energies by 0.01 eV on average (0.3% of their size, and 0.03 eV at most).", "doubts": ["Some of these results are doubtful; see the notes after them."], "host": {"name": "RuAl", "structure": "CsCl type", "space_group": "Pm-3m (221)", "r²SCAN lattice constants, Å": [2.983, 2.983, 2.983], "r²SCAN bulk modulus, GPa": 220, "supercell": "108 sites, at least 12.66 Å from their images", "formation energy, eV per atom": {"r²SCAN": -0.71, "PBEsol": -0.63, "RPBE": -0.63, "optB86b-vdW": -0.63}, "r²SCAN mean Bader charges, e": {"Ru": -2.12, "Al": 2.12}, "r²SCAN chemical potentials, in eV from the pure elements'": {"Ru-rich": {"Ru": 0.0, "Al": -1.42}, "Al-rich": {"Ru": -1.42, "Al": 0.0}}}, "sites": {"on the Ru site": {"solution energy, eV": {"against pure Ru": {"r²SCAN": -0.04, "PBEsol": 0.13, "RPBE": 0.07, "optB86b-vdW": 0.06}, "Ru-rich": {"r²SCAN": -0.04, "PBEsol": 0.13, "RPBE": 0.07, "optB86b-vdW": 0.06}, "Al-rich": {"r²SCAN": -1.46, "PBEsol": -1.12, "RPBE": -1.2, "optB86b-vdW": -1.2}}, "agreement": "r²SCAN, PBEsol, RPBE and optB86b-vdW put its value against pure Ru from -0.04 to 0.13 eV, and differ on its sign.", "in r²SCAN": {"guest's nearest atoms' distances, Å": {"Al": [2.73, 2.73, 2.73, 2.73, 2.74, 2.74, 2.74, 2.74], "Ru": [2.85, 2.85, 2.86, 2.86, 2.86, 2.86]}, "guest's Bader charge, e": 1.25, "guest's Bader volume, Å³": 10.3, "guest's moment, μB": 0.0, "relaxation volume, Å³": 5.1, "those distances in the perfect crystal, Å": {"Al": [2.58, 2.58, 2.58, 2.58, 2.58, 2.58, 2.58, 2.58], "Ru": [2.98, 2.98, 2.98, 2.98, 2.98, 2.98]}, "guest's distance from the site, Å": 0.01, "largest move of a host atom, Å": 0.15, "strain energy of the fixed cell, eV": 0.01, "atoms around the guest (x y z from it, Å)": "Al -1.58 -1.57 -1.58; Al -1.58 -1.57 1.58; Al 1.58 -1.57 -1.58; Al 1.58 -1.57 1.58; Al -1.57 1.58 -1.58; Al -1.57 1.58 1.58; Al 1.58 1.58 -1.58; Al 1.58 1.58 1.58; Ru 0.00 -2.85 0.00; Ru -2.85 0.00 0.00; Ru 2.86 0.00 0.00; Ru 0.00 0.01 -2.86; Ru 0.00 2.86 0.00; Ru 0.00 0.00 2.86"}}, "on the Al site": {"solution energy, eV": {"against pure Al": {"r²SCAN": -0.66, "PBEsol": -0.58, "RPBE": -0.54, "optB86b-vdW": -0.62}, "Ru-rich": {"r²SCAN": -2.08, "PBEsol": -1.84, "RPBE": -1.81, "optB86b-vdW": -1.88}, "Al-rich": {"r²SCAN": -0.66, "PBEsol": -0.58, "RPBE": -0.54, "optB86b-vdW": -0.62}}, "agreement": "r²SCAN, PBEsol, RPBE and optB86b-vdW put its value against pure Al from -0.66 to -0.54 eV, a spread of 18% of r²SCAN's value.", "in r²SCAN": {"guest's nearest atoms' distances, Å": {"Ru": [2.6, 2.6, 2.61, 2.61, 2.61, 2.61, 2.61, 2.61], "Al": [2.98, 2.98, 2.98, 2.98, 2.99, 2.99]}, "guest's Bader charge, e": 1.49, "guest's Bader volume, Å³": 8.6, "guest's moment, μB": 0.0, "relaxation volume, Å³": 2.3, "those distances in the perfect crystal, Å": {"Ru": [2.58, 2.58, 2.58, 2.58, 2.58, 2.58, 2.58, 2.58], "Al": [2.98, 2.98, 2.98, 2.98, 2.98, 2.98]}, "guest's distance from the site, Å": 0.0, "largest move of a host atom, Å": 0.02, "strain energy of the fixed cell, eV": 0.0, "atoms around the guest (x y z from it, Å)": "Ru -1.50 1.50 -1.50; Ru 1.50 1.50 -1.51; Ru -1.50 -1.51 -1.50; Ru -1.50 1.50 1.51; Ru -1.50 -1.51 1.51; Ru 1.50 -1.51 -1.50; Ru 1.50 -1.51 1.51; Ru 1.50 1.50 1.51; Al 2.98 0.00 0.00; Al 0.00 2.98 0.00; Al -2.98 0.00 0.00; Al 0.00 -2.98 0.00; Al 0.00 0.00 -2.99; Al 0.00 0.00 2.99"}}}, "compared": {"Ru-rich": {"lowest of these sites": {"r²SCAN": "Al site", "PBEsol": "Al site", "RPBE": "Al site", "optB86b-vdW": "Al site"}, "each route's highest saddle over the guest on its lowest site, eV": {"by Ru vacancies": {"r²SCAN": 5.7, "PBEsol": 5.8, "RPBE": 5.4, "optB86b-vdW": 5.56}, "by Al vacancies": {"r²SCAN": 5.88, "PBEsol": 5.94, "RPBE": 5.39, "optB86b-vdW": 5.71}}, "lowest of these routes": {"r²SCAN": "by Ru vacancies", "PBEsol": "by Ru vacancies", "RPBE": "by Al vacancies", "optB86b-vdW": "by Ru vacancies"}}, "Al-rich": {"lowest of these sites": {"r²SCAN": "Ru site", "PBEsol": "Ru site", "RPBE": "Ru site", "optB86b-vdW": "Ru site"}, "each route's highest saddle over the guest on its lowest site, or in a pair with a vacancy where that lies lower, eV": {"by Ru vacancies": {"PBEsol": 2.6, "RPBE": 2.36, "optB86b-vdW": 2.42}, "by Al vacancies": {"r²SCAN": 8.33, "PBEsol": 7.75, "RPBE": 7.42, "optB86b-vdW": 7.6}}, "such a pair's depth under the lowest site, with its vacancy paid for and with no clusters, eV": {"on Ru sites": {"PBEsol": 0.02, "RPBE": 0.11, "optB86b-vdW": 0.05}}, "lowest of these routes": {"r²SCAN": "by Ru vacancies", "PBEsol": "by Ru vacancies", "RPBE": "by Ru vacancies", "optB86b-vdW": "by Ru vacancies"}}}, "notes_on_the_results": {"doubts": ["The route by Ru vacancies has doubts, which its own record lists.", "The route by Al vacancies has doubts, which its own record lists."]}, "run_times": ["r²SCAN relaxation of the perfect supercell, in our DFT code (108 atoms): 33 s on 16 vCPUs (AMD EPYC).", "r²SCAN single points at the full cutoff, on the fine mesh with a search for lower electronic states, and on the coarse mesh, in our DFT code, 3 runs (108 atoms): 963 to 2,201 s each on 16 vCPUs (AMD EPYC).", "single points in PBEsol, RPBE, optB86b-vdW, in our DFT code, 3 runs (108 atoms): 70 to 183 s each on 8 vCPUs (AMD EPYC).", "relaxations of a reference crystal or molecule in each functional, in our DFT code, 8 runs (2 to 4 atoms): 5 to 14 s each on 8 vCPUs (AMD EPYC).", "a search for single sites' forms with the learned potential PET-MAD-S 1.6, which only proposes structures, 2 runs (108 atoms): 61 to 63 s each on 4 vCPUs (AMD EPYC).", "r²SCAN relaxations of one site, in our DFT code, 2 runs (108 atoms): 135 to 160 s each on 8 vCPUs (AMD EPYC)."]}